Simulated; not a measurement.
{"formula": "LuMnO3", "space_group": "P6_3cm", "property": "the elastic constants, and the bulk, shear and Young's moduli", "method": {"name": "small strains, starting from the crystal as relaxed in r²SCAN+D4", "program": "our DFT code", "run_in": "r²SCAN+D4", "as_run": ["Our DFT code strained the relaxed crystal, in r²SCAN+D4."], "in_general": "The cell is strained slightly along each independent direction, its atoms are relaxed, and the elastic constants are read from the stresses, in the ground state's own method and magnetic order. The moduli are Hill's means for a dense polycrystal at 0 K. They say how a perfect crystal gives at first, and nothing of when it yields or breaks. Our DFT code, VASP or ABINIT gives the forces and stresses, and our own scripts fit the constants to them. Outside our DFT code they also relax the atoms, and they correct VASP's stress for its cutoff."}, "notes": ["Our DFT code strained the relaxed crystal, in r²SCAN+D4."], "structure": {"cell": {"a": 5.992, "c": 11.374}, "sites": [["Lu", "2a", 0, 0, 0], ["Lu", "4b", "1/3", "2/3", 0.0473], ["Mn", "6c", 0.3336, 0, 0.277], ["O", "2a", 0, 0, 0.3022], ["O", "4b", "1/3", "2/3", 0.2558], ["O", "6c", 0.3034, 0, 0.113], ["O", "6c", 0.3628, 0, 0.4406]], "relaxed_in": "r²SCAN+D4", "starting_structure": "a measured one from the Crystallography Open Database"}, "values": {"bulk_modulus_in_GPa": 179, "shear_modulus_in_GPa": 81, "Young's_modulus_in_GPa": 211}, "notes_on_the_results": {"notes": ["Elastic constants in GPa (atoms relaxed under strains of about 1%, x along a and y in the plane of a and b, averaged over magnetic domains): C₁₁ = 243, C₁₂ = 127, C₁₃ = 134, C₃₃ = 368, C₄₄ = 106.", "A polycrystal, by Hill's mean: bulk modulus 179 GPa, shear modulus 81.0 GPa, Young's modulus 211 GPa, Poisson's ratio 0.30.", "A scan of these strained cells with the program dftd4 found no sharp step in D4."], "on_the_method": {"caveats": ["Its ground state is ferrimagnetic by opposed spins, unequal in size or number, on sites that are all alike in the starting structure."]}}, "run_times": {"this_calculation": ["Our DFT code, r²SCAN+D4 relaxation in a fixed cell for the elastic constants, 7 runs (30 atoms, 75 k-points, spin-polarised): from 64 s (2 steps) to 4.1 min (5 steps) on 16 vCPUs, summing to 17 min.", "dftd4, D4 dispersion coefficients under strain (30 atoms): 2 s on 4 vCPUs (AMD EPYC).", "Together these used 4.5 vCPU-hours."]}}